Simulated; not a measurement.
{"formula": "C12H12N2O2S2", "space_group": "P-1", "property": "orbital make-up of the electronic states", "method": {"name": "r²SCAN+rVV10, with Löwdin's projections of the states", "program": "our DFT code", "known_error": "In our tests on 61 crystals, our DFT code and VASP agreed within 0.05 eV on a centre and 1 point on a share nine times in ten, but another choice of orbitals often changes a share by 10 to 60% of itself, and typically moves a centre by 0.1 eV, or by 0.3 for an early metal's d and 0.7 for a metal's p."}, "notes": ["Our DFT code projects the states on free atoms' orbitals, made orthogonal by Löwdin's method, and our own script averages over energy, so counts and shares are approximate.", "A shell's centre is the mean energy of the middle 80% of its filled states, over all its element's atoms, and its marks are the means around their 10% and 90% points. Its count includes its share of the bonds, so a formally empty shell has one too.", "Energies are from the valence-band top, and states are counted down to −12 eV. A shell may have gaps between its marks, so its centre is a mean and needn't be a level. Weight in a distant band can pull a mark far out, and the centre too.", "The shares of the highest filled and the lowest empty state are means over any states that are degenerate with them. Those within 0.3 eV can differ, since a flatter band nearby can outweigh that state.", "The rest of the states lies in shells that aren't named, such as most elements' outer s, or in no orbital, as between the atoms.", "The remaining notes are on the crystal's structure and ground state.", "In a crystal of molecules, the gap in r²SCAN+rVV10 was typically 35 to 45% narrower than by G₀W₀ in our tests."], "caution": "Some of these results are doubtful; see the notes after them.", "structure": {"cell": {"a": 6.495, "b": 7.557, "c": 12.258, "alpha": 98.07, "beta": 97.32, "gamma": 97.29}, "sites": [["C", "2i", 0.0289, 0.0123, 0.1814], ["C", "2i", 0.0838, 0.2063, 0.466], ["C", "2i", 0.0989, 0.0843, 0.2933], ["C", "2i", 0.1719, 0.948, 0.1167], ["C", "2i", 0.1737, 0.3398, 0.6916], ["C", "2i", 0.2017, 0.4507, 0.1002], ["C", "2i", 0.3124, 0.0923, 0.337], ["C", "2i", 0.3152, 0.5192, 0.6965], ["C", "2i", 0.3094, 0.5037, 0.2214], ["C", "2i", 0.3833, 0.957, 0.161], ["C", "2i", 0.4741, 0.6399, 0.8888], ["C", "2i", 0.4567, 0.0307, 0.2716], ["H", "2i", 0.0499, 0.3666, 0.0924], ["H", "2i", 0.1342, 0.9912, 0.853], ["H", "2i", 0.0961, 0.3425, 0.7657], ["H", "2i", 0.1218, 0.8909, 0.03], ["H", "2i", 0.1881, 0.5686, 0.0593], ["H", "2i", 0.2246, 0.6309, 0.7076], ["H", "2i", 0.2331, 0.4272, 0.2787], ["H", "2i", 0.2616, 0.2255, 0.6893], ["H", "2i", 0.3173, 0.6483, 0.2509], ["H", "2i", 0.3819, 0.5242, 0.6193], ["H", "2i", 0.3785, 0.9556, 0.6943], ["H", "2i", 0.4897, 0.9067, 0.1069], ["O", "2i", 0.3251, 0.7067, 0.9177], ["O", "2i", 0.3409, 0.3466, 0.0436], ["N", "2i", 0.0249, 0.8503, 0.6319], ["N", "2i", 0.4845, 0.5446, 0.788], ["S", "2i", 0.0377, 0.7076, 0.4245], ["S", "2i", 0.3525, 0.1858, 0.4771]], "relaxed_in": "r²SCAN+rVV10", "starting_structure": "a measured one from the Crystallography Open Database"}, "values": {"filled_shells": {"C 2p": {"electrons_per_atom": 2.7, "centre_eV": -5.35, "lower_mark_eV": -9.4, "upper_mark_eV": -1.7}, "H 1s": {"electrons_per_atom": 0.7, "centre_eV": -5.79, "lower_mark_eV": -10.2, "upper_mark_eV": -2.7}, "O 2p": {"electrons_per_atom": 4.5, "centre_eV": -3.88, "lower_mark_eV": -8.4, "upper_mark_eV": -1.4}, "N 2p": {"electrons_per_atom": 3.5, "centre_eV": -4.51, "lower_mark_eV": -10.3, "upper_mark_eV": -0.6}, "S 3p": {"electrons_per_atom": 3.9, "centre_eV": -3.47, "lower_mark_eV": -7.7, "upper_mark_eV": -0.5}}, "shares_within_0.3_eV_of_the_valence_band_top_percent": {"C 2p": 44, "S 3p": 36, "N 2p": 14, "O 2p": 2, "H 1s": 2, "the rest": 1}, "shares_within_0.3_eV_of_the_conduction_band_bottom_percent": {"C 2p": 64, "S 3p": 16, "N 2p": 11, "H 1s": 1, "the rest": 8}, "shares_of_the_highest_filled_state_percent": {"C 2p": 39, "S 3p": 37, "N 2p": 15, "O 2p": 4, "H 1s": 2, "the rest": 2}, "shares_of_the_lowest_empty_state_percent": {"C 2p": 67, "S 3p": 15, "N 2p": 10, "H 1s": 1, "the rest": 7}}, "ground_state": {"method": "r²SCAN+rVV10", "program": "our DFT code", "energy_above_hull_meV_per_atom": 200, "magnetic_order": "none"}, "notes_on_the_results": {"notes": ["What a shell has below the lowest energy that is counted, as in the 2s bands of N, O and F, is left out, so its count can be short. That limit may run through a band here, so the marks and centres of H 1s and N 2p may depend on it.", "The remaining notes are on the crystal's structure and ground state.", "Its volume ends 7% smaller than in the measured structure from which it began. The calculation leaves out thermal and zero-point expansion."]}, "run_times": {"this_property": ["Our DFT code, r²SCAN+rVV10 single point with density of states (60 atoms, 48 k-points, 360-point k-mesh for the density of states): 3.4 min on 16 vCPUs (Intel Xeon)."]}}